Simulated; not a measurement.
{"formula": "Pr3WO6(BO3)", "space_group": "P6_3", "property": "large polarons", "method": {"name": "r²SCAN, by Fröhlich's model and Feynman's solution of it, from the band masses, the Born charges and the vibrations at Γ", "program": "our DFT code", "known_error": "In our tests on six simple semiconductors and halides, the electrons' coupling lay within 20% of the value that follows from measurements in five (listed by Devreese, arXiv:cond-mat/0004497) and was half of it in CuCl (whose measured phonon we took from memory), and holes, edges of d or f bands and compounds of Pb, Bi or Po weren't tested; none of those tests used our PAW files with 4f in the core."}, "notes": ["Spin–orbit coupling is left out. Where an edge is made of the levels of W, other than s levels, it can change that carrier's mass severalfold, and the other values change with the mass.", "With 4f held in the core, the band edges are those of the other electrons, and the real crystal may have a 4f level between them.", "Masses are in electron masses, at the polar phonons' energy from each band edge, and α is the Fröhlich coupling. The model leaves out short-range forces, which can trap a carrier whatever its α.", "Here k is in the reciprocal vectors of the cell that is given.", "The remaining notes are on the crystal's structure and ground state.", "Pr is calculated as trivalent, with its 4f electrons held in the core, so their moment and levels are left out. Its PAW file is pslibrary's, regenerated with an added f projector that was set by agreement with VASP.", "Pr's filled 4f level can really lie above the anions' bands, and narrow the gap greatly.", "The gap in r²SCAN is usually too narrow, unless a real 4f level lies inside it.", "The ground state's values with spin–orbit coupling are our DFT code's without it, plus the changes that VASP finds in r²SCAN, since our DFT code can't add it with our PAW files that hold 4f electrons in the core."], "caution": "Some of these results are doubtful; see the notes after them.", "values": {"electron_frohlich_coupling": 4.75, "electron_polaron_binding_meV": 328, "electron_polaron_mass_m_e": 13, "hole_frohlich_coupling": null, "hole_polaron_binding_meV": null, "hole_polaron_mass_m_e": null, "mean_longitudinal_polar_phonon_meV": 64}, "structure": {"cell": {"a": 8.774, "c": 5.578}, "sites": [["Pr", "6c", 0.0842, 0.3592, 0], ["W", "2b", "1/3", "2/3", 0.459], ["B", "2a", 0, 0, 0.3431], ["O", "6c", 0.0449, 0.1741, 0.3508], ["O", "6c", 0.1402, 0.6213, 0.2352], ["O", "6c", 0.2013, 0.7285, 0.6604]], "relaxed_in": "r²SCAN", "starting_structure": "a calculated one from the Materials Project"}, "ground_state": {"method": "r²SCAN", "program": "our DFT code", "energy_above_hull_meV_per_atom": 0, "magnetic_order_without_4f_moments": "none"}, "notes_on_the_results": {"notes": ["ε∞ is 4.15 and ε₀ is 14.6, and 1/ε∞ − 1/ε₀, as a mean over directions, is 0.172. The longitudinal polar modes that screen most lie between 28 and 92 meV. One mean stands for them only roughly.", "Electrons, at Γ: the conductivity mass is 3.2, and α uses ⟨√m⟩² = 3.4. Summed over the polar modes, α is 4.75, and with a mean phonon of 64 meV the length √(ħ/2mω) is 4.2 Å. The polaron is bound by 328 meV, and its mass is 13. So heavy a carrier, with so short a length, may really be a small polaron, which this model doesn't describe.", "Holes, at M: the conductivity mass is 1.1, and α uses ⟨√m⟩² = 7.9. Summed over the polar modes, α is 7.22, and with a mean phonon of 65 meV the length √(ħ/2mω) is 2.7 Å. The polaron is bound by 545 meV, and its mass is 5.4. With the band's anisotropy, the coupling is taken to add to the polaron's mass as α = 5.43 would in a round band. By direction and band, the masses run from about 1.7 to 52 or more, so one mass stands for them only roughly. The polaron's binding and mass are unsure, since so strongly coupled a carrier may well trap itself and hop, which a large polaron's model doesn't describe. None of these numbers for the holes counts as a value, since in some directions their band turns back short of the energy at which its mass is fitted, which can make the conductivity mass several times too light, and since in r²SCAN another valley at a point near k = (0, 0, 0.09), or a flat stretch of the band, lies within 0.05 eV of their edge, and the model leaves that out."]}, "run_times": {"this_property": ["Our DFT code, r²SCAN DFPT Γ-point phonons, permittivity and Born charges with their ground state (28 atoms, 36 k-points, 4×4×4 k-mesh for the field's response in a reduced basis): 13 min on 16 vCPUs (AMD EPYC).", "Our DFT code, r²SCAN single point with band energies, 2 runs (28 atoms, 36 k-points): 16 s (bands at 49 k-points) and 29 s (bands at 91 k-points) on 16 vCPUs (AMD EPYC).", "Our DFT code, r²SCAN single point with band energies, 2 runs (28 atoms, 36 k-points, bands at 6 k-points): 18 to 24 s each on 4 vCPUs.", "Together these used 3.7 vCPU-hours."]}}